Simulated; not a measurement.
{"formula": "Ti3PS3", "space_group": "I4_132", "property": "Bader charges", "method": {"name": "r²SCAN, with Bader's analysis of the density", "program": "our DFT code", "known_error": "In our tests on over 100 crystals, our DFT code's and VASP's mean charges of an element differed by 0.01 e in the median, and by about 0.3 e at most, in perchlorates, where our DFT code's match a calculation with all the electrons."}, "notes": ["A Bader charge is not an oxidation state: in a salt it's usually smaller, and in an alloy it also counts how the atoms share the space.", "Our own script averages the atoms' charges, and gives any maximum of the density on a bond between two like atoms of a non-metal or metalloid to those atoms.", "Electrons between the atoms, as in an electride, count as an atom's unless the density has a maximum there."], "values": {"mean_charges_e": {"Ti": 1.67, "P": -1.65, "S": -1.11}, "mean_basin_volumes_Å3": {"Ti": 9.3, "P": 20.6, "S": 23.7}}, "structure": {"cell": {"a": 9.856}, "sites": [["Ti", "24g", 0.125, 0.1203, 0.3703], ["P", "8a", 0.125, 0.125, 0.125], ["S", "24h", 0.125, 0.3748, 0.8752]], "relaxed_in": "r²SCAN", "starting_structure": "a calculated one from the Alexandria database"}, "ground_state": {"method": "r²SCAN", "program": "our DFT code", "energy_above_hull_meV_per_atom": 51, "magnetic_order": "none"}, "run_times": {"this_property": ["Our DFT code, r²SCAN single point with Bader charges (28 atoms, 6×6×6 k-mesh): 24 s on 16 vCPUs (Intel Xeon)."]}}